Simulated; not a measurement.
{"material": "amorphous As₁₆Se₈₄", "family": "selector and phase-change alloys", "design": {"base": "Se", "second": "As", "second_percent": 16, "third": null, "third_percent": 0, "fourth": null, "fourth_percent": 0}, "nominal_atomic_percent": {"As": 16.0, "Se": 84.0}, "method": "One cell of this glass, which learned potentials quenched from the melt and DFT then relaxed. One cell's values scatter about the glass's. The melts were cooled under a load, which was chosen to bring six trial glasses near their measured densities. So fast a quench leaves more disorder than a real glass has, and the composition may really crystallise or unmix. VASP then calculated the cells in r²SCAN+rVV10 at one k-point, without spin. A cell counts as relaxed if no force is over 0.15 eV/Å. A learned potential proposes how the ions follow a strain or a field, and directions in which it slides are pinned. That can leave one cell's modulus a fifth too high. The moduli are Voigt's averages, an upper bound. Neighbours are counted within 0.4 Å of the sum of their covalent radii but not across four-membered rings, and their means are over the atoms. The mean bond length averages each kind of bond's median. The formation energy is from the elements' crystals and molecules, whose runs had their own cutoff and k-meshes, with no correction. The electrons' responses are plain r²SCAN's. The spectrum is of independent electrons on a finer mesh, with the empty bands raised by HSE06's shift. Tauc's line is fitted where α is 100,000 to 400,000 per cm. The index is at 1550 nm, from that spectrum alone. The index leaves out the defects' absorption, below the Tauc gap or under 0.25 eV in r²SCAN. A nearly gapless cell's index can be a fifth from the others'.", "check_against_measurements": {"summary": "Against measurements on chalcogenide films and glasses, this method's mean error, and its root-mean-square error in a change, were: density 3% low and 4% (32 cases, and 1 with no value); Young's modulus 14% low and 20% (32 cases); index 7% high and 11% (18 cases); dielectric constant κ 4% high and 24% (8 cases, and 2 with no value); Tauc gap 22% low and 29% (27 cases). Over amorphous materials of all sorts, they were 1% high and 2% for 50 bond lengths, and 1% high and 13% for 53 coordination numbers. Between like materials the Tauc gap did no better than predicting no change. There were too few cases to judge dielectric constant κ. No formation energy or thermal conductivity was compared.", "properties": {"density": {"bar": "met", "least_change_taken_as_resolved": "10%"}, "Young's modulus": {"bar": "missed, with an error in a change of 20%, against a bar of 13% and 44% for predicting no change", "least_change_taken_as_resolved": "22%"}, "refractive index": {"bar": "missed, with an error in a change of 11%, against a bar of 3.5% and 22% for predicting no change", "least_change_taken_as_resolved": "13%"}, "mean bond length": {"bar": "missed, with an error in a change of 2.7% among films, against a bar of 2% and 22% for predicting no change", "least_change_taken_as_resolved": "4%"}, "mean coordination number": {"bar": "missed, with an error in a change of 13% (15% among films), against a bar of 10% and 69% for predicting no change", "least_change_taken_as_resolved": "17%"}}, "failed": {"Tauc gap, between like materials": "an error in a change of 29%, against a bar of 9% and 24% for predicting no change"}}, "atoms_in_the_cell": {"As": 16, "Se": 84}, "density_g_per_cm3": 4.354, "youngs_modulus_gpa": 15.483, "mean_coordination": 2.14, "mean_bond_length_angstrom": 2.393, "formation_energy_ev_per_atom": 0.044, "bulk_modulus_gpa": 14.383, "shear_modulus_gpa": 5.862, "failures": [], "structure_from_the_learned_potential": {"cubic_cell_side_angstrom": 14.449, "positions_angstrom": {"As": [[5.306, 1.838, 0.282], [10.618, 10.308, 7.241], [10.344, 14.179, 6.747], [6.251, 5.766, 10.712], [6.29, 7.641, 4.683], [14.219, 7.464, 8.36], [8.921, 1.682, 10.212], [5.894, 12.943, 8.766], [13.49, 6.39, 4.797], [1.903, 0.245, 2.547], [3.137, 6.457, 8.936], [2.388, 10.096, 8.534], [4.091, 5.142, 13.469], [1.65, 1.758, 0.561], [5.52, 4.119, 4.367], [12.138, 12.517, 1.171]], "Se": [[4.488, 6.128, 5.294], [7.221, 0.174, 7.549], [11.686, 2.862, 4.824], [7.602, 8.404, 1.499], [2.012, 11.351, 1.191], [3.359, 0.869, 10.394], [12.834, 5.623, 9.048], [11.355, 5.14, 5.071], [12.991, 2.271, 6.788], [5.627, 13.306, 12.366], [3.632, 8.341, 7.48], [8.67, 13.959, 3.268], [9.952, 2.81, 8.356], [5.737, 11.646, 13.933], [13.444, 4.15, 13.403], [9.472, 3.521, 11.656], [8.044, 4.049, 7.754], [3.633, 3.207, 10.422], [14.134, 12.244, 4.083], [5.19, 9.822, 4.82], [3.649, 9.704, 1.665], [12.38, 8.504, 4.369], [2.513, 6.777, 14.303], [14.318, 3.289, 2.987], [8.354, 4.768, 2.232], [0.375, 11.765, 10.837], [11.002, 1.638, 1.244], [4.214, 0.702, 3.048], [7.906, 4.553, 4.597], [0.0, 0.241, 14.072], [12.951, 10.606, 7.475], [9.694, 11.241, 13.415], [5.722, 0.76, 5.84], [7.325, 12.967, 10.715], [4.944, 2.926, 6.396], [3.061, 11.742, 6.841], [10.889, 0.286, 10.461], [3.879, 8.716, 14.004], [10.245, 12.061, 5.607], [3.855, 10.506, 10.43], [8.834, 9.293, 10.497], [3.429, 0.694, 13.751], [10.659, 14.111, 0.058], [5.795, 7.239, 2.375], [12.859, 13.957, 2.938], [12.83, 9.177, 9.375], [10.73, 10.431, 11.53], [1.367, 7.454, 10.175], [13.315, 7.501, 12.15], [1.51, 5.012, 7.257], [12.745, 2.551, 11.711], [6.922, 12.966, 1.533], [7.782, 6.399, 12.48], [13.873, 6.588, 2.431], [2.606, 12.324, 11.309], [2.315, 4.201, 12.101], [8.447, 2.631, 13.552], [1.286, 1.93, 4.206], [2.489, 0.877, 8.09], [0.244, 4.124, 8.968], [1.233, 5.098, 2.173], [0.107, 1.114, 11.895], [10.387, 8.496, 5.592], [9.022, 1.662, 2.659], [7.02, 10.902, 8.006], [6.23, 2.649, 12.61], [10.104, 13.132, 8.933], [6.91, 7.183, 8.877], [5.145, 12.959, 3.012], [8.921, 6.209, 8.197], [10.49, 9.64, 0.591], [11.155, 6.993, 12.789], [14.357, 9.094, 13.558], [7.618, 8.723, 12.389], [12.79, 14.42, 6.591], [13.747, 11.254, 12.861], [9.383, 6.791, 2.012], [10.567, 11.13, 2.384], [0.143, 10.643, 2.459], [11.558, 5.084, 14.266], [4.543, 7.36, 11.062], [7.05, 10.987, 5.677], [4.198, 3.833, 1.094], [1.46, 13.343, 7.62]]}}, "structure_relaxed_by_dft": {"cubic_cell_side_angstrom": 14.402, "positions_angstrom": {"As": [[5.294, 1.954, 0.503], [10.56, 10.246, 7.172], [10.319, 14.162, 6.855], [6.274, 5.735, 10.661], [6.14, 7.639, 4.55], [14.25, 7.205, 8.339], [8.966, 1.34, 10.491], [5.784, 12.907, 8.727], [13.393, 6.633, 4.722], [1.759, 0.319, 2.446], [3.305, 6.587, 9.033], [2.422, 10.161, 8.452], [4.144, 5.176, 13.418], [1.661, 1.665, 0.318], [5.491, 4.137, 4.417], [11.942, 12.548, 1.186]], "Se": [[4.329, 6.137, 5.207], [7.17, 0.168, 7.572], [11.631, 3.245, 4.672], [7.495, 8.459, 1.414], [2.023, 11.395, 1.179], [3.313, 0.71, 10.612], [12.916, 5.454, 9.324], [11.313, 5.428, 5.339], [12.804, 2.485, 6.676], [5.821, 13.161, 12.426], [3.633, 8.374, 7.399], [8.49, 13.924, 3.447], [10.245, 2.402, 8.712], [5.796, 11.455, 13.922], [13.259, 3.945, 13.349], [9.441, 3.321, 11.75], [8.795, 3.79, 7.537], [3.996, 2.989, 10.414], [14.025, 12.256, 4.081], [5.108, 9.837, 4.686], [3.616, 9.702, 1.586], [12.216, 8.704, 4.196], [2.475, 6.84, 13.977], [14.059, 3.072, 2.207], [8.343, 4.845, 2.24], [0.324, 11.588, 10.861], [10.832, 1.714, 1.514], [3.994, 0.841, 3.173], [7.838, 4.716, 4.599], [0.212, 0.054, 13.628], [12.914, 10.375, 7.421], [9.689, 11.24, 13.216], [5.591, 0.849, 5.954], [7.28, 12.59, 10.638], [5.047, 3.084, 6.539], [3.086, 11.816, 6.765], [10.975, 14.325, 10.662], [3.87, 8.795, 13.826], [10.297, 12.068, 5.609], [3.868, 10.541, 10.391], [9.089, 9.067, 10.328], [3.65, 0.506, 13.898], [10.457, 14.236, 0.205], [5.703, 7.227, 2.213], [12.735, 13.965, 2.943], [12.806, 8.975, 9.323], [10.86, 10.393, 11.438], [1.434, 7.567, 10.147], [13.358, 7.406, 12.192], [1.48, 4.967, 7.316], [12.538, 2.369, 11.619], [6.834, 13.132, 1.807], [7.745, 6.407, 12.468], [13.423, 6.582, 2.32], [2.528, 12.289, 11.31], [2.578, 4.335, 11.723], [8.441, 2.736, 13.797], [0.883, 2.053, 3.92], [2.482, 0.88, 8.293], [0.286, 3.856, 8.933], [0.797, 5.127, 1.813], [0.196, 1.276, 11.597], [10.225, 8.566, 5.394], [8.878, 1.719, 3.009], [6.841, 10.835, 7.941], [6.263, 2.639, 12.776], [10.139, 12.923, 8.957], [7.223, 6.864, 8.746], [4.961, 13.065, 3.174], [9.338, 5.908, 8.482], [10.444, 9.643, 0.503], [11.132, 6.913, 12.66], [14.302, 9.001, 13.656], [7.679, 8.722, 12.146], [12.736, 0.166, 6.656], [13.725, 11.158, 12.921], [9.331, 6.883, 1.912], [10.326, 11.123, 2.305], [0.126, 10.683, 2.439], [11.425, 5.042, 14.169], [4.753, 7.582, 10.833], [7.007, 10.909, 5.609], [3.899, 3.885, 1.064], [1.444, 13.359, 7.566]]}}, "run_times": ["melt and quench on a learned NEP in LAMMPS, and an anneal on PET-MAD-S 1.6, 6 runs (100 atoms): 691 to 1,151 s each on 4 vCPUs (AMD EPYC, Intel Xeon).", "r²SCAN+rVV10 relaxation in VASP, 6 runs (100 atoms): 718 to 1,478 s each on 16 vCPUs (AMD EPYC, Intel Xeon).", "r²SCAN response to a field in VASP, with no result, 2 runs: 77 to 5,073 s each on 16 vCPUs (AMD EPYC).", "r²SCAN+rVV10 elastic constants in VASP, 6 runs (100 atoms): 667 to 1,544 s each on 16 vCPUs (AMD EPYC).", "HSE06 levels in VASP, 4 runs (100 atoms): 198 to 293 s each on 16 vCPUs (AMD EPYC).", "r²SCAN optical spectrum in VASP, 4 runs (100 atoms): 544 to 752 s each on 16 vCPUs (AMD EPYC).", "r²SCAN response to a field in VASP, 2 runs (100 atoms): 1,274 to 1,619 s each on 16 vCPUs (AMD EPYC, Intel Xeon).", "r²SCAN+rVV10 force constants in VASP, 2 runs (100 atoms): 526 to 732 s each on 16 vCPUs (AMD EPYC, Intel Xeon)."]}